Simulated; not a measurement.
{"formula": "Ba2YZn6", "space_group": "P6/mmm", "property": "electric field gradients and quadrupole couplings", "method": {"name": "r²SCAN", "program": "dft", "known_error": "In our tests on 74 crystals, 83 quadrupole couplings of various elements lay typically 10% from the measured ones, and within 25% four times in five, though small ones can be far off."}, "notes": ["The gradients are for atoms at rest. Vzz is the tensor's principal value of largest size. A coupling is the size of eQVzz/h, for the isotope's tabulated quadrupole moment Q (Stone, IAEA, INDC(NDS)-0833, 2021)."], "caution": "Some of these results are doubtful; see the notes after them.", "structure": {"cell": {"a": 8.096, "c": 3.939}, "sites": [["Ba", "2c", "1/3", "2/3", 0], ["Y", "1a", 0, 0, 0], ["Zn", "6k", 0.3156, 0, 0.5]], "relaxed_in": "r²SCAN", "starting_structure": "a guess, made by putting other elements into a known structure and scaling its cell"}, "values": {"sites": {"Ba": {"Vzz_1e21_V_per_m2": 4.88, "asymmetry": 0.0, "isotope": "137Ba", "quadrupole_coupling_size_MHz": 27.8, "highest_NQR_line_MHz": 13.9}, "Y": {"Vzz_1e21_V_per_m2": -4.25, "asymmetry": 0.0}, "Zn": {"Vzz_1e21_V_per_m2": 6.26, "asymmetry": 0.11, "Vzz_axis": "along c", "isotope": "67Zn", "quadrupole_coupling_size_MHz": 18.5, "highest_NQR_line_MHz": 5.52}}}, "ground_state": {"method": "r²SCAN", "program": "dft", "energy_above_hull_meV_per_atom": 116, "magnetic_order": "none"}, "notes_on_the_results": {"notes": ["At Ba and Y, a coarser mesh of k-points may change the gradient by up to a quarter, or by 0.04 × 10²¹ V/m² where it is small."]}, "run_times": {"this_property": ["r²SCAN single point with electric field gradients (9 atoms, 2,100 k-points): 15 s on 16 vCPUs (AMD EPYC).", "r²SCAN single point with electric field gradients (9 atoms, 1,024 k-points): 30 s on 4 vCPUs (AMD EPYC).", "Together these used 6.0 vCPU-minutes."]}}